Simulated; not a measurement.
{"material": "amorphous Zr₆₀Al₂₃Ni₁₇", "family": "amorphous metals", "design": {"base": "Zr", "second": "Ni", "second_percent": 17, "third": "Al", "third_percent": 23, "fourth": null, "fourth_percent": 0}, "nominal_atomic_percent": {"Al": 23.0, "Ni": 17.0, "Zr": 60.0}, "method": "One cell of this glass, which learned potentials quenched from the melt and DFT then relaxed. One cell's values scatter about the glass's. So fast a quench leaves more disorder than a real glass has, and the composition may really crystallise or unmix. VASP then calculated the cells in r²SCAN at one k-point, without spin. A cell counts as relaxed if no force is over 0.15 eV/Å. For the moduli, our DFT code relaxed the atoms of this cell further, to a tolerance of 0.01 eV/Å, in r²SCAN at one k-point, at VASP's volume and with spin treated as in VASP. Atoms moved by up to 0.28 Å, so the moduli are of a slightly different structure from the other values'. Our DFT code then relaxed the atoms again under each of six strains, at ±1%. A cell gives no moduli if an atom then moves by over 0.15 Å. One k-point is coarse for a metal, so a finer mesh could move the moduli either way. The moduli are Voigt's averages, an upper bound. Neighbours are counted within the mean of their solid-angle shells, and their means are over the atoms. The mean bond length averages each kind of bond's median. The formation energy is from the elements' crystals and molecules, whose runs had their own cutoff and k-meshes, with no correction.", "check_against_measurements": {"summary": "Against measurements on amorphous metals, this method's mean error, and its root-mean-square error in a change, were: density 3% high and 9% (31 cases); Young's modulus 9% low and 17% (58 cases, and 2 with no value). Over amorphous materials of all sorts, they were 1% high and 2% for 50 bond lengths, and 1% high and 13% for 53 coordination numbers. No formation energy or thermal conductivity was compared. Magnetisations were compared almost only for alloys rich in Fe, Co and Ni. The spins start parallel, so a dilute alloy can keep a moment here and really be no ferromagnet, as Co₄₅Y₅₅ did, with 0.12 T. Moduli for which DFT relaxed the atoms under strain, as here, weren't compared with measurements. In those that were, a learned potential proposed how the atoms shift, which relaxes them less fully, and so gives stiffer values. So this record's method is probably further below measured moduli, on average, than that comparison shows.", "properties": {"density": {"bar": "missed, with an error in a change of 9%, against a bar of 5.5% and 80% for predicting no change", "least_change_taken_as_resolved": "10%"}, "Young's modulus": {"bar": "unchecked", "least_change_taken_as_resolved": "22%"}}}, "atoms_in_the_cell": {"Al": 22, "Ni": 17, "Zr": 59}, "density_g_per_cm3": 6.141, "youngs_modulus_gpa": 79.215, "mean_coordination": 12.0, "mean_bond_length_angstrom": 3.005, "formation_energy_ev_per_atom": -0.264, "bulk_modulus_gpa": 108.003, "shear_modulus_gpa": 28.748, "failures": [], "structure_from_the_learned_potential": {"cubic_cell_side_angstrom": 12.353, "positions_angstrom": {"Al": [[5.297, 3.983, 4.773], [10.424, 10.77, 2.407], [7.242, 6.779, 2.872], [0.51, 6.418, 3.229], [12.311, 4.201, 10.278], [5.782, 9.303, 9.403], [3.132, 4.717, 12.228], [4.015, 11.765, 12.204], [10.793, 4.014, 7.896], [9.959, 7.741, 9.166], [7.585, 10.898, 2.528], [2.815, 10.137, 4.101], [6.174, 12.043, 10.492], [1.797, 0.27, 7.457], [4.06, 1.937, 3.693], [10.1, 6.341, 6.82], [6.987, 2.241, 9.574], [0.638, 8.399, 6.536], [5.437, 6.674, 8.521], [9.922, 3.84, 1.073], [9.407, 2.043, 4.504], [10.081, 11.528, 8.34]], "Ni": [[3.916, 9.553, 1.267], [4.788, 6.151, 3.503], [8.772, 11.12, 0.376], [2.365, 2.03, 9.044], [4.842, 1.557, 1.263], [11.387, 8.591, 10.972], [5.564, 7.217, 1.085], [6.465, 10.955, 4.793], [11.275, 7.219, 4.944], [1.682, 2.91, 11.269], [2.22, 10.267, 6.53], [6.655, 0.01, 0.607], [11.235, 0.396, 3.938], [8.746, 6.365, 4.928], [0.856, 3.696, 7.938], [12.268, 0.405, 1.775], [10.46, 4.502, 4.856]], "Zr": [[8.631, 9.95, 10.24], [8.803, 8.779, 4.206], [5.153, 4.228, 1.775], [11.893, 3.054, 3.114], [3.524, 10.985, 9.14], [2.877, 4.679, 9.333], [4.293, 2.107, 11.111], [5.523, 3.902, 7.717], [9.478, 3.339, 10.51], [1.584, 0.234, 10.967], [6.232, 6.535, 5.603], [10.119, 6.218, 2.674], [5.781, 4.667, 10.813], [1.576, 0.41, 4.18], [0.161, 9.925, 9.028], [7.231, 2.509, 0.206], [9.459, 0.975, 1.752], [0.471, 4.801, 0.843], [3.398, 5.619, 6.506], [10.444, 6.21, 11.531], [2.762, 8.075, 8.458], [2.842, 7.243, 1.659], [2.096, 9.576, 11.433], [7.458, 7.424, 10.71], [4.693, 11.728, 2.635], [8.297, 4.103, 6.146], [6.861, 1.324, 3.115], [1.215, 6.816, 11.117], [4.676, 1.092, 8.285], [2.795, 2.74, 6.287], [6.143, 9.767, 0.081], [1.61, 10.944, 1.585], [4.279, 7.415, 11.225], [2.692, 7.505, 4.761], [9.052, 0.492, 10.702], [10.329, 9.206, 6.77], [2.236, 1.978, 1.336], [7.73, 5.533, 0.438], [12.06, 8.255, 1.087], [8.894, 8.581, 0.96], [4.13, 12.029, 5.78], [4.914, 9.229, 6.524], [11.863, 2.08, 6.012], [7.748, 8.359, 7.396], [0.057, 6.459, 8.547], [11.296, 11.037, 11.971], [8.976, 11.687, 5.11], [7.942, 4.08, 3.2], [0.436, 5.179, 5.82], [7.059, 11.419, 7.731], [5.491, 8.863, 3.34], [11.925, 1.472, 9.057], [2.508, 4.43, 3.523], [6.52, 1.516, 5.953], [8.208, 5.339, 8.824], [11.693, 1.984, 12.229], [12.008, 11.391, 6.256], [12.29, 9.38, 3.96], [9.076, 1.677, 7.65]]}}, "structure_relaxed_by_dft": {"cubic_cell_side_angstrom": 12.354, "positions_angstrom": {"Al": [[5.306, 4.003, 4.727], [10.234, 10.769, 2.544], [7.204, 6.813, 2.794], [0.498, 6.264, 3.179], [12.321, 4.206, 10.273], [5.818, 9.336, 9.375], [3.11, 4.692, 12.146], [4.073, 11.72, 12.249], [10.786, 3.976, 7.922], [10.05, 7.784, 9.065], [7.508, 10.955, 2.522], [2.575, 10.23, 4.384], [6.254, 12.07, 10.529], [1.752, 0.264, 7.502], [4.069, 1.913, 3.782], [10.078, 6.306, 6.875], [7.027, 2.299, 9.659], [0.732, 8.373, 6.477], [5.488, 6.71, 8.487], [9.948, 3.899, 1.136], [9.361, 2.086, 4.489], [10.083, 11.495, 8.062]], "Ni": [[3.958, 9.481, 1.122], [4.775, 6.168, 3.442], [8.688, 11.171, 0.348], [2.291, 1.978, 9.09], [4.666, 1.546, 1.383], [11.372, 8.659, 10.908], [5.574, 7.102, 0.972], [6.423, 10.905, 4.865], [11.368, 7.035, 5.023], [1.648, 2.85, 11.275], [2.287, 10.283, 6.787], [6.553, 0.046, 0.664], [11.205, 0.434, 3.874], [8.806, 6.48, 4.948], [0.843, 3.683, 7.96], [0.017, 0.365, 1.82], [10.488, 4.519, 4.841]], "Zr": [[8.776, 9.956, 10.236], [8.257, 8.89, 4.365], [5.16, 4.25, 1.72], [11.874, 3.086, 3.143], [3.575, 11.022, 9.181], [2.906, 4.598, 9.285], [4.329, 2.08, 11.221], [5.611, 3.96, 7.671], [9.513, 3.352, 10.627], [1.611, 0.224, 11.031], [6.253, 6.537, 5.556], [10.091, 6.364, 2.713], [5.752, 4.668, 10.808], [1.574, 0.589, 4.208], [0.147, 9.962, 9.009], [7.226, 2.536, 0.242], [9.419, 1.002, 1.759], [0.45, 4.798, 0.756], [3.412, 5.693, 6.529], [10.452, 6.328, 11.512], [2.78, 8.171, 8.508], [2.818, 7.19, 1.54], [2.08, 9.567, 11.414], [7.557, 7.508, 10.626], [4.669, 11.663, 2.746], [8.333, 4.142, 6.114], [6.796, 1.351, 3.116], [1.245, 6.829, 11.017], [4.661, 1.227, 8.414], [2.842, 2.757, 6.331], [6.206, 9.709, 0.046], [1.716, 10.774, 1.689], [4.327, 7.427, 11.141], [2.686, 7.47, 4.609], [9.247, 0.479, 10.653], [10.393, 9.113, 6.531], [2.137, 1.99, 1.375], [7.797, 5.539, 0.361], [12.144, 8.113, 0.992], [8.948, 8.627, 0.95], [4.148, 12.074, 5.87], [5.01, 9.242, 6.428], [11.768, 1.987, 6.039], [7.802, 8.401, 7.443], [0.088, 6.415, 8.484], [11.374, 11.002, 12.168], [9.043, 11.756, 5.154], [7.919, 4.108, 3.164], [0.5, 5.079, 5.805], [7.051, 11.475, 7.727], [5.275, 8.824, 3.257], [11.9, 1.469, 9.098], [2.542, 4.358, 3.555], [6.501, 1.592, 5.975], [8.24, 5.292, 8.924], [11.666, 1.958, 12.314], [12.153, 11.258, 6.053], [12.128, 9.158, 3.77], [9.02, 1.693, 7.68]]}}, "run_times": ["tight r²SCAN relaxation in our DFT code, 6 runs (98 to 102 atoms): 57 to 111 s each on 16 vCPUs (AMD EPYC, Intel Xeon).", "r²SCAN relaxations in our DFT code at a strain of each sign, 29 runs (98 to 102 atoms): 62 to 284 s each on 16 vCPUs (AMD EPYC, Intel Xeon)."]}